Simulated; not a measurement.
{"formula": "Pt6Si5", "space_group": "P2_1/m", "property": "pair of antisites", "of": {"defect": "Pt and Si on each other's sites", "charge": 0}, "method": {"name": "r²SCAN supercell, relaxed in a fixed cell", "program": "dft", "known_error": "It wasn't checked against measurement; in seven tests a larger cell changed it by up to 0.34 eV, and may change it by more where the two atoms aren't neighbours or leave their sites."}, "notes": ["Two nearby atoms of unlike elements, from among Pt and Si, were exchanged in a supercell of 88 atoms that repeats every 9.4 Å, and all atoms were relaxed in the fixed cell.", "An element's sites are numbered in the order in which the structure lists them.", "The values leave out spin–orbit coupling."], "values": {"energy_to_exchange_two_nearby_atoms_eV": 2.0}, "structure": {"cell": {"a": 6.187, "b": 3.522, "c": 15.468, "beta": 93.44}, "sites": [["Pt", "2e", 0.0078, 0.25, 0.2816], ["Pt", "2e", 0.1978, 0.25, 0.9987], ["Pt", "2e", 0.2805, 0.25, 0.8218], ["Pt", "2e", 0.3409, 0.25, 0.1737], ["Pt", "2e", 0.5285, 0.25, 0.577], ["Pt", "2e", 0.8517, 0.25, 0.4479], ["Si", "2e", 0.2221, 0.25, 0.4265], ["Si", "2e", 0.2314, 0.25, 0.6649], ["Si", "2e", 0.5648, 0.25, 0.9356], ["Si", "2e", 0.6845, 0.25, 0.7206], ["Si", "2e", 0.9458, 0.25, 0.1198]], "relaxed_in": "r²SCAN", "starting_structure": "a calculated one from the Materials Project"}, "ground_state": {"method": "r²SCAN", "program": "dft", "energy_above_hull_meV_per_atom": 0, "magnetic_order": "none"}, "notes_on_the_results": {"notes": ["The cheapest pair that stays exchanged is Pt5–Si4 (2.37 Å), whose exchange takes 2.00 eV.", "The mean distance to the atoms that were nearest to each site goes from 2.35 to 2.48 Å with Si on Pt5's site (3 Si and 1 Pt, which end at 2.34 to 2.55 Å) and from 2.48 to 2.79 Å with Pt on Si4's site (4 Pt and 1 Si, which end at 2.34 to 2.94 Å). The distances that shorten by 0.4 Å or more, to under 3.6 Å, are 3 Pt–Si from 2.94 to 2.45 Å and 2 Pt–Si from 2.97 to 2.55 Å.", "A learned potential (PET-OMat) gave DFT its first guesses, and found no other low minimum by pushing the atoms around this pair, leaving aside any in which it goes back. Also relaxed: Pt4–Si4 (2.41 Å), 0.04 eV higher; Pt4–Si3 (2.53 Å), 0.38 eV higher; Pt1–Si4 (2.60 Å), 0.78 eV higher; Pt3–Si3 (2.41 Å), 0.80 eV higher; Pt2–Si3 (2.52 Å), 0.87 eV higher; Pt5–Si2 (2.35 Å), 1.21 eV higher; Pt3–Si2 (2.43 Å), 1.24 eV higher; Pt6–Si1 (2.34 Å), 1.27 eV higher. Part of that comparison is only on the relaxation's coarser k-points. Pt6–Si1 (2.68 Å) doesn't count, since on relaxing one of the two atoms goes back to its own site. Further pairs were relaxed only with that potential, which puts Pt3–Si4 (3.03 Å), Pt6–Si4 (4.46 Å), Pt1–Si1 (2.53 Å) and 30 more higher, though it can misrank them."]}, "run_times": {"this_property": ["The learned potential PET-OMat, relaxations of a supercell with an antisite pair (88 atoms, 43 defect positions): 2.7 min on 16 vCPUs (AMD EPYC).", "r²SCAN relaxation in a fixed cell, 11 runs (88 atoms, 16 k-points): from 77 s (5 steps) to 10 min (24 steps) on 16 vCPUs (AMD EPYC), summing to 33 min.", "r²SCAN single point, 23 runs: from 30 s (22 atoms, 384 k-points) to 7.0 min (88 atoms, 96 k-points) on 16 vCPUs (AMD EPYC), summing to 68 min.", "r²SCAN single point (22 atoms, 64 k-points): 27 s on 4 vCPUs (AMD EPYC).", "Together these used 28 vCPU-hours.", "Its runs, timed or not, include those on the perfect crystal."]}}